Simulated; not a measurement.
{"formula": "C4HBr2NO2", "space_group": "P2_1/c", "property": "band gap", "method": {"name": "HSE06, without phonons or spin–orbit coupling, but for the values that name the coupling", "program": "dft", "known_error": ""}, "notes": ["HSE06's band edges were sought on its k-mesh, at points where the ground state's bands lie at or near their edges, and where its own levels pointed to a narrower gap. So a place that symmetry doesn't fix is usually taken from those bands, and is only rough.", "Coordinates of k are in the reciprocal axes of the conventional cell."], "values": {"band_gap_eV": 2.96, "gap_type": "indirect, but nearly direct", "valence_top_at": "zone-boundary point k = (0, 0.5, 0)", "conduction_bottom_at": "near k = (0.5, 0.33, 0)", "least_direct_gap_eV": 2.97, "least_direct_gap_at": "near k = (0, 0.44, 0)", "band_gap_with_spin_orbit_eV": 2.95}, "structure": {"cell": {"a": 10.064, "b": 8.004, "c": 7.519, "beta": 98.07}, "sites": [["C", "4e", 0.1058, 0.0668, 0.3742], ["C", "4e", 0.2194, 0.5216, 0.9851], ["C", "4e", 0.2393, 0.2372, 0.0285], ["C", "4e", 0.2992, 0.0941, 0.5745], ["H", "4e", 0.0625, 0.1737, 0.848], ["O", "4e", 0.0129, 0.0059, 0.275], ["O", "4e", 0.2798, 0.1028, 0.0864], ["N", "4e", 0.1248, 0.2349, 0.407], ["Br", "4e", 0.2314, 0.7492, 0.4911], ["Br", "4e", 0.456, 0.0661, 0.7297]], "relaxed_in": "r²SCAN+rVV10", "starting_structure": "a measured one from the Crystallography Open Database"}, "ground_state": {"method": "r²SCAN+rVV10", "program": "dft", "energy_above_hull_meV_per_atom": 224, "band_gap_eV": 2.13, "magnetic_order": "none"}, "notes_on_the_results": {"notes": ["The gap with spin–orbit coupling is HSE06's, less the 0.01 eV that the coupling takes from the gap in r²SCAN on this structure.", "The remaining notes are on the crystal's structure and ground state.", "Its volume ends 6% smaller than in the measured structure from which it began. The calculation leaves out thermal and zero-point expansion."]}, "run_times": {"this_property": ["HSE06 single point with band energies (40 atoms, 18 k-points, bands at 8 k-points): 61 s on 32 vCPUs (Intel Xeon).", "r²SCAN single point (40 atoms, 18 k-points): 25 s on 4 vCPUs (Intel Xeon).", "r²SCAN single point (40 atoms, 72 k-points): 20 s on 16 vCPUs (Intel Xeon).", "r²SCAN single point with band energies, 3 runs (40 atoms, 18 k-points): from 25 s (bands at 31 k-points) to 39 s (bands at 70 k-points) on 16 vCPUs (Intel Xeon), summing to 94 s.", "r²SCAN+SOC single point with band energies (40 atoms, 18 k-points, with a search for the band edges over many further k-points): 54 s on 16 vCPUs (Intel Xeon).", "Together these used 79 vCPU-minutes.", "Of these, the runs added for a study of the band edges with spin–orbit coupling (methods run: r²SCAN, r²SCAN+SOC) used 46 vCPU-minutes.", "A calculation may also rest on runs that weren't added for it."]}}